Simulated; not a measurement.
{"formula": "RhSn2", "space_group": "I4/mcm", "property": "relaxed structure and ground state", "method": {"name": "vdW-DF-cx", "program": "VASP 6.6.1", "in_general": "The crystal is relaxed with density functional theory in VASP, a plane-wave PAW code, using vdW-DF-cx, a nonlocal van der Waals functional, with spin. DFT starts from a learned potential's guess (PET-MAD or PET-OMat) where that lies near the starting structure, and from the starting structure too where the guess goes far. A few collinear magnetic orders are tried wherever a moment survives, and the relaxation keeps the starting symmetry unless such an order lowers it. All this is at 0 K, for perfectly ordered crystals, without zero-point energy, spin–orbit coupling or a Hubbard U. VASP gives the energies, forces and stresses, and our own optimiser moves the atoms and the cell, with the stress corrected for the finite cutoff."}, "structure": {"cell": {"a": 6.414, "c": 5.686}, "sites": [["Rh", "4a", 0, 0, 0.25], ["Sn", "8h", 0.162, 0.662, 0]], "relaxed_in": "vdW-DF-cx", "starting_structure": "a measured one from the Crystallography Open Database", "before_relaxation": {"space_group": "I4/mcm", "cell": {"a": 6.41, "c": 5.656}, "sites": [["Rh", "4a", 0, 0, 0.25], ["Sn", "8h", 0.1605, 0.6605, 0]]}}, "values": {"volume_Å3_per_atom": 19.5, "density_g_per_cm3": 9.66, "formation_energy_eV_per_atom": -0.419, "band_gap_eV": 0.0, "magnetic_order": "none"}, "measured": ["Measured at an unlisted temperature: a = 6.410 Å and c = 5.656 Å (Havinga et al., Journal of the Less-Common Metals 27, 169, 1972; COD 1523795). The relaxed volume is 0.7% larger. In the measured cell, the relaxed fractional coordinates put every atom within 0.02 Å of its measured place."], "notes_on_the_results": {"notes": ["Relaxed RhSn₂: space group I4/mcm, 6 atoms in the primitive cell, 19.50 Å³ per atom, 9.66 g/cm³", "Neighbours: Rh has 8 Sn at 2.79 Å and 2 Rh at 2.84 Å. Sn has 4 Rh at 2.79 Å and 11 Sn at 2.94 to 3.52 Å.", "Formation energy: −0.419 eV per atom, from fcc Rh (space group Fm-3m) and white Sn (space group I4_1/amd; vdW-DF-cx puts this form 56 meV per atom lower than grey Sn).", "Magnetism: no moments. No lower state came from starting with parallel spins.", "Band gap (vdW-DF-cx): none, so it is a metal. The density of states at the Fermi level, averaged over about 0.1 eV, is 0.42 per eV per atom."]}, "run_times": {"this_calculation": ["VASP, vdW-DF-cx single point, 4 runs (6 atoms): from 29 s (192 k-points, light settings) to 57 s (360 k-points) on 16 vCPUs (AMD EPYC), summing to 3.0 min.", "The learned potential PET-OMat, finite-difference Hessian to precondition DFT's relaxation, 2 runs (6 atoms): 8 s each on 4 vCPUs (Intel Xeon).", "VASP, vdW-DF-cx relaxation, 2 runs (6 atoms, 3 steps): 91 s (192 k-points) and 2.6 min (360 k-points) on 16 vCPUs (AMD EPYC).", "VASP, vdW-DF-cx single point with band energies (6 atoms, 360 k-points, bands at 94 k-points): 2.0 min on 16 vCPUs (AMD EPYC).", "Together these used 2.5 vCPU-hours."]}}